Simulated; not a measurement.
{"formula": "C7H12N6", "space_group": "P-1", "property": "electric field gradients and quadrupole couplings", "method": {"name": "r²SCAN+rVV10", "program": "dft", "known_error": "In our tests on 74 crystals, 83 quadrupole couplings of various elements lay typically 10% from the measured ones, and within 25% four times in five, though small ones can be far off."}, "notes": ["The gradients are for atoms at rest. Vzz is the tensor's principal value of largest size. A coupling is the size of eQVzz/h, for the isotope's tabulated quadrupole moment Q (Stone, IAEA, INDC(NDS)-0833, 2021). A site's number counts its element's sites in the structure's order.", "Our tests had no ²H, and no ¹⁴N in a molecule. Where water or a CH₃, NH₃ or NH₄ group turns, a measured coupling is an average, and can be far smaller.", "The remaining notes are on the crystal's structure and ground state.", "In a crystal of molecules, the gap in r²SCAN+rVV10 was typically 35 to 45% narrower than by G₀W₀ in our tests."], "caution": "Some of these results are doubtful; see the notes after them.", "structure": {"cell": {"a": 6.787, "b": 7.487, "c": 8.459, "alpha": 66.14, "beta": 86.87, "gamma": 87.77}, "sites": [["C", "2i", 0.0301, 0.2789, 0.3346], ["C", "2i", 0.0756, 0.2124, 0.5101], ["C", "2i", 0.1518, 0.6227, 0.7074], ["C", "2i", 0.1533, 0.2423, 0.2018], ["C", "2i", 0.2188, 0.6627, 0.4297], ["C", "2i", 0.2575, 0.0971, 0.5854], ["C", "2i", 0.3737, 0.2422, 0.1994], ["H", "2i", 0.0932, 0.1833, 0.8634], ["H", "2i", 0.1963, 0.5683, 0.8404], ["H", "2i", 0.2041, 0.64, 0.1138], ["H", "2i", 0.2234, 1.0018, 0.7203], ["H", "2i", 0.2691, 0.855, 0.0931], ["H", "2i", 0.3124, 0.009, 0.5163], ["H", "2i", 0.3102, 0.2213, 0.9363], ["H", "2i", 0.3756, 0.1947, 0.5816], ["H", "2i", 0.4337, 0.3414, 0.0726], ["H", "2i", 0.4299, 0.2856, 0.2958], ["H", "2i", 0.4351, 0.0978, 0.2179], ["H", "2i", 0.4775, 0.5616, 0.3513], ["N", "2i", 0.0475, 0.7559, 0.3747], ["N", "2i", 0.0613, 0.2096, 0.0865], ["N", "2i", 0.1727, 0.1631, 0.9683], ["N", "2i", 0.2771, 0.5925, 0.5946], ["N", "2i", 0.3169, 0.7124, 0.1353], ["N", "2i", 0.3489, 0.6398, 0.3125]], "relaxed_in": "r²SCAN+rVV10", "starting_structure": "a measured one from the Crystallography Open Database"}, "values": {"sites": {"C1": {"Vzz_1e21_V_per_m2": 1.34, "asymmetry": 0.48}, "C2": {"Vzz_1e21_V_per_m2": 3.66, "asymmetry": 0.41}, "C3": {"Vzz_1e21_V_per_m2": 3.64, "asymmetry": 0.46}, "C4": {"Vzz_1e21_V_per_m2": 1.36, "asymmetry": 0.19}, "C5": {"Vzz_1e21_V_per_m2": 2.16, "asymmetry": 0.13}, "C6": {"Vzz_1e21_V_per_m2": -0.81, "asymmetry": 0.99}, "C7": {"Vzz_1e21_V_per_m2": -0.73, "asymmetry": 0.71}, "H1": {"Vzz_1e21_V_per_m2": 3.14, "asymmetry": 0.21, "isotope": "2H", "quadrupole_coupling_size_MHz": 0.217, "highest_NQR_line_MHz": 0.174}, "H2": {"Vzz_1e21_V_per_m2": 2.79, "asymmetry": 0.06, "isotope": "2H", "quadrupole_coupling_size_MHz": 0.193, "highest_NQR_line_MHz": 0.147}, "H3": {"Vzz_1e21_V_per_m2": 3.47, "asymmetry": 0.15, "isotope": "2H", "quadrupole_coupling_size_MHz": 0.24, "highest_NQR_line_MHz": 0.189}, "H4": {"Vzz_1e21_V_per_m2": 2.7, "asymmetry": 0.03, "isotope": "2H", "quadrupole_coupling_size_MHz": 0.187, "highest_NQR_line_MHz": 0.141}, "H5": {"Vzz_1e21_V_per_m2": 3.13, "asymmetry": 0.19, "isotope": "2H", "quadrupole_coupling_size_MHz": 0.217, "highest_NQR_line_MHz": 0.173}, "H6": {"Vzz_1e21_V_per_m2": 2.84, "asymmetry": 0.03, "isotope": "2H", "quadrupole_coupling_size_MHz": 0.196, "highest_NQR_line_MHz": 0.149}, "H7": {"Vzz_1e21_V_per_m2": 3.38, "asymmetry": 0.19, "isotope": "2H", "quadrupole_coupling_size_MHz": 0.233, "highest_NQR_line_MHz": 0.186}, "H8": {"Vzz_1e21_V_per_m2": 2.74, "asymmetry": 0.02, "isotope": "2H", "quadrupole_coupling_size_MHz": 0.19, "highest_NQR_line_MHz": 0.143}, "H9": {"Vzz_1e21_V_per_m2": 2.69, "asymmetry": 0.06, "isotope": "2H", "quadrupole_coupling_size_MHz": 0.186, "highest_NQR_line_MHz": 0.142}, "H10": {"Vzz_1e21_V_per_m2": 2.85, "asymmetry": 0.02, "isotope": "2H", "quadrupole_coupling_size_MHz": 0.197, "highest_NQR_line_MHz": 0.149}, "H11": {"Vzz_1e21_V_per_m2": 2.75, "asymmetry": 0.02, "isotope": "2H", "quadrupole_coupling_size_MHz": 0.19, "highest_NQR_line_MHz": 0.143}, "H12": {"Vzz_1e21_V_per_m2": 2.86, "asymmetry": 0.26, "isotope": "2H", "quadrupole_coupling_size_MHz": 0.198, "highest_NQR_line_MHz": 0.161}, "N1": {"Vzz_1e21_V_per_m2": -7.91, "asymmetry": 0.16, "Vzz_axis": "at 59° to its shortest bond (to C)", "isotope": "14N", "quadrupole_coupling_size_MHz": 3.91, "highest_NQR_line_MHz": 3.09}, "N2": {"Vzz_1e21_V_per_m2": -10.3, "asymmetry": 0.32, "Vzz_axis": "at 44° to its shortest bond (to C)", "isotope": "14N", "quadrupole_coupling_size_MHz": 5.07, "highest_NQR_line_MHz": 4.21}, "N3": {"Vzz_1e21_V_per_m2": -9.38, "asymmetry": 0.7, "Vzz_axis": "at 70° to the line to its nearest atom, an H", "isotope": "14N", "quadrupole_coupling_size_MHz": 4.64, "highest_NQR_line_MHz": 4.29}, "N4": {"Vzz_1e21_V_per_m2": -7.18, "asymmetry": 0.21, "Vzz_axis": "at 55° to its shortest bond (to C)", "isotope": "14N", "quadrupole_coupling_size_MHz": 3.55, "highest_NQR_line_MHz": 2.84}, "N5": {"Vzz_1e21_V_per_m2": -11.9, "asymmetry": 0.76, "Vzz_axis": "at 62° to the line to its nearest atom, an H", "isotope": "14N", "quadrupole_coupling_size_MHz": 5.86, "highest_NQR_line_MHz": 5.51}, "N6": {"Vzz_1e21_V_per_m2": -10.5, "asymmetry": 0.61, "Vzz_axis": "at 89° to the line to its nearest atom, an H", "isotope": "14N", "quadrupole_coupling_size_MHz": 5.2, "highest_NQR_line_MHz": 4.69}}}, "ground_state": {"method": "r²SCAN+rVV10", "program": "dft", "energy_above_hull_meV_per_atom": 202, "magnetic_order": "none"}, "notes_on_the_results": {"notes": ["By Löwdin's projections, N2's p orbital along the axis of Vzz holds 1.57 electrons, and the two across it 1.10 each on average; N5's p orbital along the axis of Vzz holds 1.78 electrons, and the two across it 1.17 each on average; N6's p orbital along the axis of Vzz holds 1.66 electrons, and the two across it 1.17 each on average. These counts move charge from anions to cations, so they compare only between sites with like neighbours, and to about 0.03 electron. In our tests such counts followed large changes of a gradient, but not always those of about 10%.", "Where the asymmetry is near 1, Vzz's sign and axis say little.", "The remaining notes are on the crystal's structure and ground state.", "Its volume ends 8% smaller than in the measured structure from which it began. The calculation leaves out thermal and zero-point expansion."]}, "run_times": {"this_property": ["r²SCAN+rVV10 single point with electric field gradients (50 atoms, 120 k-points): 17 s on 16 vCPUs (AMD EPYC).", "r²SCAN+rVV10 single point (50 atoms, 120 k-points): 27 s on 16 vCPUs (AMD EPYC).", "Together these used 12 vCPU-minutes."]}}